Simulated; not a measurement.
{"formula": "Ho2Be2GeO7", "space_group": "P-42_1m", "property": "Bader charges", "method": {"name": "r²SCAN, with Bader's analysis of the density", "program": "our DFT code", "known_error": "In our tests on ten compounds of lanthanides with 4f in the core, our DFT code's charge on the lanthanide was 0.03 to 0.08 e higher than VASP's, and no other element's differed by more."}, "notes": ["Sites are numbered by element in the order of the structure's list, and are given only where an element's atoms differ by 0.05 e or more.", "A Bader charge is not an oxidation state: in a salt it's usually smaller, and in an alloy it also counts how the atoms share the space.", "Our own script averages the atoms' charges, and gives any maximum of the density on a bond between two like atoms of a non-metal or metalloid to those atoms.", "The remaining notes are on the crystal's structure and ground state.", "Ho is calculated as trivalent, with its 4f electrons held in the core, so their moment and levels are left out. Its PAW file is pslibrary's, regenerated with an added f projector that was set by agreement with VASP.", "The gap in r²SCAN is usually too narrow, but the 4f levels that are left out, above all Pr's and Tb's, can really lie inside a wide gap, and make the real one narrower still."], "values": {"mean_charges_e": {"Ho": 2.25, "Be": 1.75, "Ge": 2.49, "O": -1.5}, "charges_of_unlike_sites_e": {"O1": -1.6, "O2": -1.55, "O3": -1.45}, "mean_basin_volumes_Å3": {"Ho": 12.9, "Be": 1.3, "Ge": 7.0, "O": 13.3}}, "structure": {"cell": {"a": 7.355, "c": 4.763}, "sites": [["Ho", "4e", 0.158, 0.658, 0.4942], ["Be", "4e", 0.3645, 0.8645, 0.0489], ["Ge", "2a", 0, 0, 0], ["O", "2c", 0, 0.5, 0.8124], ["O", "4e", 0.3577, 0.8577, 0.7177], ["O", "8f", 0.0817, 0.1709, 0.7816]], "relaxed_in": "r²SCAN", "starting_structure": "a calculated one from the Materials Project"}, "ground_state": {"method": "r²SCAN", "program": "our DFT code", "energy_above_hull_meV_per_atom": 0, "magnetic_order_without_4f_moments": "none"}, "run_times": {"this_property": ["Our DFT code, r²SCAN single point with Bader charges (24 atoms, 144 k-points): 51 s on 4 vCPUs (Intel Xeon)."]}}